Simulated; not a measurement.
{"formula": "MnInF3", "space_group": "P-1", "property": "phonon spectrum", "method": {"name": "harmonic phonons by finite displacements in r²SCAN+U+rVV10", "program": "Our DFT code for the forces and phonopy 4.13 for the interpolation, with our own scripts for the force constants and sums", "known_error": "In our tests of r²SCAN, 11 of 136 crystals with a measured structure had an imaginary mode, and in 7 crystals whose lowest mode was at 20i to 73i cm⁻¹, VASP's lay within 9 cm⁻¹ of it."}, "notes": ["The force constants are from frozen waves at 8 distinct wavevectors, on a superlattice that is at least 8 Å across.", "The LO–TO splitting is from Born charges and ε∞ found by perturbation theory in our DFT code with PBEsol+U, on the crystal as relaxed in PBEsol+U, with a U of 3.9 eV on Mn, so the longitudinal modes and the highest frequency are less sure than the rest.", "The optical frequencies at Γ are without the shift of the longitudinal modes.", "The zone's boundary is listed only where a wave doubles the cell.", "The dispersion's lines are in the reciprocal axes of the conventional cell, and run from Γ up to the wave that doubles the primitive cell. A point with * is interpolated, which is least sure for the lowest branches, and can make a real mode imaginary. At ζ = 0 the longitudinal modes have their shift for that direction. On a superlattice under 10 Å across, a low mode with * can be off by half or more, as one was in our test of HfVGe.", "A negative frequency is an imaginary one.", "Wavevectors q are in the reciprocal axes of the conventional cell.", "The remaining notes are on the crystal's structure and ground state.", "In our tests on five chlorides and bromides, the gap in r²SCAN with a U was up to 1.5 eV too narrow. We have tested no fluoride, whose gap may be several eV too narrow.", "r²SCAN+U+rVV10 can choose the wrong magnetic order, or give one to a crystal that really has none."], "caution": "Some of these results are doubtful; see the notes after them.", "structure": {"cell": {"a": 4.272, "b": 5.878, "c": 6.909, "alpha": 98.72, "beta": 92.99, "gamma": 109.55}, "sites": [["Mn", "2i", 0.1203, 0.2687, 0.4209], ["In", "2i", 0.3852, 0.7628, 0.1047], ["F", "2i", 0.0489, 0.893, 0.3295], ["F", "2i", 0.0711, 0.3636, 0.146], ["F", "2i", 0.3416, 0.6496, 0.554]], "relaxed_in": "r²SCAN+U+rVV10 (U = 1.7 eV on Mn)", "starting_structure": "a calculated one from the Alexandria database"}, "values": {"has_imaginary_modes": true, "most_imaginary_frequency_cm-1": -40, "most_imaginary_at": "q = (1/2, 0, 0)", "highest_frequency_cm-1": 417, "optical_frequencies_at_gamma_cm-1": [59, 64, 71, 80, 88, 93, 107, 121, 142, 148, 159, 161, 164, 183, 202, 212, 233, 237, 247, 284, 298, 303, 326, 344, 358, 365, 376], "highest_longitudinal_frequency_at_gamma_cm-1": 413, "frequencies_at_zone_boundary_cm-1": {"q = (1/2, 0, 0)": [-40, -23, 58, 60, 76, 80, 92, 103, 117, 126, 127, 149, 160, 169, 186, 186, 187, 200, 201, 227, 240, 259, 275, 307, 317, 317, 337, 347, 411, 414], "q = (1/2, 1/2, 0)": [-30, 17, 32, 73, 77, 81, 87, 111, 112, 124, 134, 150, 157, 159, 178, 180, 197, 198, 206, 214, 233, 244, 266, 271, 313, 324, 342, 350, 408, 417], "q = (1/2, 1/2, 1/2)": [-26, 44, 47, 64, 69, 80, 81, 98, 98, 121, 135, 144, 148, 168, 187, 195, 199, 210, 218, 218, 231, 253, 253, 272, 307, 327, 332, 348, 408, 413], "q = (1/2, 0, 1/2)": [-16, 31, 43, 60, 71, 81, 90, 92, 119, 122, 128, 131, 164, 166, 178, 189, 196, 198, 214, 244, 254, 257, 271, 283, 312, 314, 334, 351, 411, 411], "q = (0, 1/2, 1/2)": [8, 46, 51, 56, 64, 72, 79, 95, 103, 117, 132, 135, 148, 149, 156, 168, 174, 185, 218, 226, 235, 280, 296, 297, 311, 332, 359, 361, 388, 392], "q = (0, 1/2, 0)": [15, 33, 47, 50, 61, 76, 76, 88, 102, 111, 126, 143, 150, 151, 161, 173, 182, 198, 213, 232, 257, 264, 287, 300, 315, 334, 352, 359, 383, 389], "q = (0, 0, 1/2)": [32, 38, 41, 45, 73, 78, 82, 93, 95, 113, 122, 135, 140, 156, 162, 169, 186, 196, 212, 232, 240, 247, 294, 302, 314, 352, 357, 366, 383, 404]}, "dispersion_cm-1": {"(ζ, 0, 0)": {"ζ = 0": [0, 0, 0, 59, 64, 71, 80, 89, 94, 107, 121, 142, 149, 159, 164, 181, 200, 212, 225, 237, 244, 247, 288, 303, 326, 344, 357, 365, 376, 378], "ζ = 1/4*": [-9, 24, 40, 57, 72, 77, 83, 96, 105, 116, 127, 144, 151, 165, 175, 179, 187, 210, 213, 235, 237, 263, 286, 300, 317, 330, 337, 350, 399, 407], "ζ = 1/2": [-40, -23, 58, 60, 76, 80, 92, 103, 117, 126, 127, 149, 160, 169, 186, 186, 187, 200, 201, 227, 240, 259, 275, 307, 317, 317, 337, 347, 411, 414]}, "(0, ζ, 0)": {"ζ = 0": [0, 0, 0, 59, 64, 71, 80, 88, 94, 107, 121, 142, 150, 159, 164, 167, 202, 212, 221, 237, 247, 248, 289, 303, 308, 344, 352, 365, 376, 384], "ζ = 1/4*": [-16, 23, 42, 55, 66, 75, 79, 86, 91, 106, 125, 141, 151, 154, 158, 173, 196, 210, 216, 224, 255, 259, 289, 301, 311, 339, 356, 362, 377, 388], "ζ = 1/2": [15, 33, 47, 50, 61, 76, 76, 88, 102, 111, 126, 143, 150, 151, 161, 173, 182, 198, 213, 232, 257, 264, 287, 300, 315, 334, 352, 359, 383, 389]}, "(0, 0, ζ)": {"ζ = 0": [0, 0, 0, 59, 64, 71, 80, 91, 107, 120, 121, 142, 150, 159, 163, 164, 183, 203, 212, 237, 237, 247, 294, 303, 314, 344, 356, 365, 376, 411], "ζ = 1/4*": [18, 22, 33, 54, 64, 75, 82, 90, 108, 110, 124, 141, 142, 155, 161, 170, 184, 200, 212, 234, 240, 247, 294, 302, 314, 348, 357, 366, 379, 408], "ζ = 1/2": [32, 38, 41, 45, 73, 78, 82, 93, 95, 113, 122, 135, 140, 156, 162, 169, 186, 196, 212, 232, 240, 247, 294, 302, 314, 352, 357, 366, 383, 404]}}, "density_of_states": {"bin_width_cm-1": 25, "percent_of_modes": [2, 5, 8, 9, 7, 7, 9, 7, 7, 6, 5, 3, 6, 5, 3, 3, 4], "percent_imaginary": 2.8}, "mean_frequency_cm-1": null, "zero_point_energy_meV_per_atom": null, "vibrational_entropy_J_per_K_mol_atoms": null, "isochoric_heat_capacity_J_per_K_mol_atoms": null}, "ground_state": {"method": "r²SCAN+U+rVV10", "program": "our DFT code", "energy_above_hull_meV_per_atom": 88, "magnetic_order": "antiferromagnetic"}, "notes_on_the_results": {"notes": ["There are imaginary modes at 4 of the 8 wavevectors that were calculated. The lowest calculated mode is 40i cm⁻¹ at q = (1/2, 0, 0). It has 56% of its kinetic energy on In and 42% on F. F moves furthest. So the crystal would distort at 0 K, unless zero-point motion prevents it. Heat can make such a structure stable, which harmonic phonons can't show.", "The sums over the modes don't count as values, since they need every mode to be real. With every imaginary mode, which is 2.8% of all, taken as a real one of the same size, the sums over the zone give a mean frequency of 189 cm⁻¹, a zero-point energy of 35.2 meV per atom, and at 298 K an entropy of 34.4 and a heat capacity of 22.8 J/(K·mol of atoms).", "The forces are those of its calculated antiferromagnetic order at 0 K.", "The remaining notes are on the crystal's structure and ground state.", "The crystal's relaxation began in space group C2/m with 10 atoms in the primitive cell, and didn't keep that symmetry.", "Another structure of this formula, one from the Materials Project in space group R3m, lies 33 meV per atom below the crystal."]}, "run_times": {"this_property": ["Our DFT code, r²SCAN+U+rVV10 single point, 145 runs (spin-polarised): from 18 s (20 atoms, 96 k-points) to 62 s (40 atoms, 48 k-points) on 16 vCPUs (AMD EPYC), summing to 88 min.", "Our DFT code, PBEsol+U single point (20 atoms, 36 k-points, spin-polarised): 17 s on 4 vCPUs (AMD EPYC).", "Our DFT code, PBEsol+U single point (20 atoms, 144 k-points, spin-polarised): 18 s on 16 vCPUs (AMD EPYC).", "Our DFT code, PBEsol+U relaxation (20 atoms, 36 k-points, spin-polarised, 8 steps): 15 s on 16 vCPUs (AMD EPYC).", "Our DFT code, PBEsol+U single point with band energies, 2 runs (20 atoms, 144 k-points, spin-polarised): 22 s (bands at 31 k-points) and 40 s (bands at 146 k-points) on 16 vCPUs (AMD EPYC).", "Our DFT code, PBEsol+U DFPT permittivity and Born charges with their ground state (20 atoms, 60 k-points, further k-points of its own for the field's response, spin-polarised): 78 s on 16 vCPUs (AMD EPYC).", "phonopy, phonon spectrum and thermal properties from given force constants (10 atoms): 5 s on 4 vCPUs (AMD EPYC).", "phonopy, phonon density of states from given force constants (10 atoms): 2 s on 4 vCPUs (AMD EPYC).", "phonopy, phonon dispersion from given force constants (10 atoms): 1 s on 4 vCPUs (AMD EPYC).", "Together these used 24 vCPU-hours."]}}